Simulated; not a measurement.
{"formula": "TlZnPdF6", "space_group": "Imma", "property": "a calculation that gave no result", "of": {"calculation": "magnetocrystalline anisotropy", "settings": {"functional": "r2SCAN", "self-consistent": false}}, "method": {"name": "magnetocrystalline anisotropy, for the crystal as relaxed in r²SCAN", "program": "dft"}, "notes": ["The remaining notes are on the crystal's structure and ground state.", "r²SCAN can choose the wrong magnetic order, or give one to a crystal that really has none."], "caution": "The crystal's structure or ground state is in some doubt; see the notes after the results.", "structure": {"cell": {"a": 7.154, "b": 7.859, "c": 10.248}, "sites": [["Tl", "4e", 0, 0.25, 0.5939], ["Zn", "4c", 0.25, 0.25, 0.25], ["Pd", "4a", 0, 0, 0], ["F", "4e", 0, 0.25, 0.3245], ["F", "4e", 0, 0.25, 0.9157], ["F", "16j", 0.2022, 0.0587, 0.1207]], "relaxed_in": "r²SCAN", "starting_structure": "a calculated one from the Alexandria database"}, "ground_state": {"method": "r²SCAN", "program": "dft", "energy_above_hull_meV_per_atom": 52, "magnetic_order": "antiferromagnetic"}, "notes_on_the_results": {"notes": ["The anisotropy is not settled, since the spins' response to spin–orbit coupling could not be solved in second variation. Self-consistent runs, which don't need that response, weren't made.", "The remaining notes are on the crystal's structure and ground state.", "Without a U, the gap in r²SCAN of a compound with moments on an open d shell can be several times too narrow."]}, "run_times": {"this_calculation": ["r²SCAN single point with force-theorem magnetic anisotropy, stopped by an error (18 atoms, 4×4×4 k-mesh, spin-polarised): 87 s on 16 vCPUs (Intel Xeon).", "r²SCAN single point (18 atoms, 4×4×4 k-mesh, spin-polarised): 38 s on 16 vCPUs (Intel Xeon).", "pymatgen, Ewald sums of magnetic dipoles: 1 s on 4 vCPUs (Intel Xeon).", "Together these used 33 vCPU-minutes."]}}